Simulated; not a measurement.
{"formula": "Ti2PdPtCu2In2", "space_group": "P-4m2", "property": "plasma frequency and Fermi velocity", "method": {"name": "r²SCAN", "program": "The DFT code and BoltzTraP2 26.3.1", "known_error": "In our tests on 28 metals, its plasma frequencies missed the measured ones by 13% in the median and were mostly too high, most of all in the magnets Fe and FeSn, at 1.7 and 2.6 times the measured."}, "notes": ["BoltzTraP2 interpolated the bands from 168 irreducible k-points. The sums over the Fermi surface are at 300 K, without spin–orbit coupling. The plasma frequency is Drude's, unscreened. All electrons are taken to have one mean free path λ, which isn't calculated. Correlations that make electrons heavier are left out."], "values": {"plasma_frequency_eV": 2.82, "rms_fermi_velocity_1e5_m_per_s": 3.19, "resistivity_times_mean_free_path_1e-16_ohm_m2": 21.4, "lowest_plasma_frequency_eV": 2.72, "highest_plasma_frequency_eV": 2.88, "resistivity_times_mean_free_path_along_best_axis_1e-16_ohm_m2": 20.2, "resistivity_times_mean_free_path_along_worst_axis_1e-16_ohm_m2": 24.0}, "structure": {"cell": {"a": 4.461, "c": 6.337}, "sites": [["Ti", "2g", 0, 0.5, 0.2555], ["Pd", "1a", 0, 0, 0], ["Pt", "1c", 0.5, 0.5, 0.5], ["Cu", "1b", 0.5, 0.5, 0], ["Cu", "1d", 0, 0, 0.5], ["In", "2g", 0, 0.5, 0.7559]], "relaxed_in": "r²SCAN", "starting_structure": "a calculated one from the Open Quantum Materials Database"}, "ground_state": {"method": "r²SCAN", "program": "dft", "energy_above_hull_meV_per_atom": 33, "magnetic_order": "none"}, "notes_on_the_results": {"notes": ["The plasma frequency is 2.88 eV in the ab plane and 2.72 along c, with a root mean square of 2.82. On their own k-mesh, these sums have 0.47 states per eV and atom at the Fermi level.", "The resistivity times λ is 20.2 × 10⁻¹⁶ Ω m² in the ab plane and 24.0 along c, with a harmonic mean of 21.4."]}, "run_times": {"this_property": ["r²SCAN single point with band energies, 2 runs (8 atoms, 384 k-points): 26 s (bands at 72 k-points) and 35 s (bands at 168 k-points) on 4 vCPUs (AMD EPYC).", "r²SCAN single point with band energies (8 atoms, 384 k-points, bands at 320 k-points): 20 s on 16 vCPUs (AMD EPYC).", "BoltzTraP2, band interpolation and Boltzmann transport, 2 runs (8 atoms, 6 bands): 4 s (72 irreducible k-points) and 6 s (168 irreducible k-points) on 4 vCPUs (AMD EPYC).", "Together these used 10 vCPU-minutes."]}}